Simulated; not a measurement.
{"formula": "CuCl", "space_group": "F-43m", "property": "relaxed structure and ground state", "method": {"name": "PBE", "program": "VASP 6.6.1", "in_general": "The crystal is relaxed with density functional theory in VASP, a plane-wave PAW code, using PBE, a GGA functional, with spin. DFT starts from a learned potential's guess (PET-MAD or PET-OMat) where that lies near the starting structure, and from the starting structure too where the guess goes far. A few collinear magnetic orders are tried wherever a moment survives, and the relaxation keeps the starting symmetry unless such an order lowers it. All this is at 0 K, for perfectly ordered crystals, without zero-point energy, spin–orbit coupling, a Hubbard U or long-range dispersion forces. VASP gives the energies, forces and stresses, and our own optimiser moves the atoms and the cell, with the stress corrected for the finite cutoff."}, "values": {"volume_Å3_per_atom": 20.01, "density_g_per_cm3": 4.11, "formation_energy_eV_per_atom": -0.403, "band_gap_eV": 0.52, "least_direct_gap_eV": 0.52, "magnetic_order": "none"}, "structure": {"cell": {"a": 5.429}, "sites": [["Cu", "4a", 0, 0, 0], ["Cl", "4c", 0.25, 0.25, 0.25]], "relaxed_in": "PBE", "starting_structure": "a measured one from the Crystallography Open Database", "before_relaxation": {"space_group": "F-43m", "cell": {"a": 5.42}, "sites": [["Cu", "4a", 0, 0, 0], ["Cl", "4c", 0.25, 0.25, 0.25]]}}, "measured": ["Measured at an unlisted temperature: a = 5.420 Å (Hull and Keen, Physical Review B, 1994; COD 9013925). The relaxed volume is 0.5% larger."], "notes_on_the_results": {"notes": ["Relaxed CuCl: space group F-43m, 2 atoms in the primitive cell, 20.01 Å³ per atom, 4.11 g/cm³", "Neighbours: Cu has 4 Cl at 2.35 Å [CuCl₄ tetrahedron]. Cl has 4 Cu at 2.35 Å. The shortest Cu–Cu distance is 3.84 Å.", "Formation energy: −0.403 eV per atom, from fcc Cu (space group Fm-3m) and Cl₂ molecules.", "Magnetism: no moments. No lower state came from starting with parallel or opposed spins.", "Band gap (PBE): 0.52 eV, direct, at Γ."]}, "run_times": {"this_calculation": ["VASP, PBE single point, 5 runs: from 6 s (2 atoms, 8×8×8 k-mesh) to 11 s (4 atoms, 108 k-points, spin-polarised, light settings) on 16 vCPUs (AMD EPYC), summing to 41 s.", "The learned potential PET-OMat, finite-difference Hessian to precondition DFT's relaxation (2 atoms): 9 s on 4 vCPUs (AMD EPYC).", "VASP, PBE relaxation (2 atoms, 6×6×6 k-mesh, 3 steps): 10 s on 16 vCPUs (AMD EPYC).", "VASP, PBE single point with band energies (2 atoms, 8×8×8 k-mesh, bands at 110 k-points): 14 s on 16 vCPUs (Intel Xeon).", "Together these used 18 vCPU-minutes."]}}